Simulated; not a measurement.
{"formula": "Y5AuIn4", "space_group": "P4/mmm", "property": "relaxed structure and formation energy", "method": {"name": "r²SCAN", "program": "dft", "known_error": "On alloys and other crystals with few anions or none in our tests, it missed measured formation enthalpies by 0.05 eV per atom and volumes by 1.5% on average. Its competing phases and elements may have used any of our builds. Put on one zero, their energies agreed within 0.13 meV per atom in nine of ten, but about one magnetic run in fifty ended in another state."}, "notes": ["A learned potential took the relaxation's first steps, and DFT finished it. No distortion of lower symmetry was looked for, except any that an order of spins or orbitals brings, so the crystal may be unstable against one.", "The values with spin–orbit coupling rest on a further run, with no atom moved and the spins started along c. All the others leave it out.", "The hull is built from a list of measured and predicted phases of these elements, in the same method. Most of those were relaxed by a learned potential and then loosely by DFT, which in a few left the potential's cell as it was.", "In our tests the cohesive energies of 22 transition metals missed by 0.4 eV per atom on average, and a compound carries its elements' errors in proportion.", "The states at the Fermi level are averaged over about 0.1 eV.", "A label such as Y1 counts that element's sites, in the structure's order.", "The formation energy is relative to hcp Y (ferromagnetic in r²SCAN, unlike the real metal; the moments lower that metal by about 40 meV per Y atom), fcc Au and tetragonal In.", "Our list of phases has no other structure of this formula, so none was compared."], "caution": "Some of these results are doubtful; see the notes after them.", "structure": {"cell": {"a": 3.557, "c": 20.431}, "sites": [["Y", "1a", 0, 0, 0], ["Y", "2g", 0, 0, 0.2064], ["Y", "2g", 0, 0, 0.4125], ["Au", "1d", 0.5, 0.5, 0.5], ["In", "2h", 0.5, 0.5, 0.1035], ["In", "2h", 0.5, 0.5, 0.3098]], "relaxed_in": "r²SCAN", "before_relaxation": {"source": "a calculated one from the Alexandria database", "space_group": "P4/mmm", "cell": {"a": 3.592, "c": 20.218}, "sites": [["Y", "1a", 0, 0, 0], ["Y", "2g", 0, 0, 0.2058], ["Y", "2g", 0, 0, 0.4113], ["Au", "1d", 0.5, 0.5, 0.5], ["In", "2h", 0.5, 0.5, 0.1028], ["In", "2h", 0.5, 0.5, 0.3081]]}}, "values": {"formation_energy_eV_per_atom": -0.669, "energy_above_hull_meV_per_atom": 27, "cohesive_energy_eV_per_atom": 4.03, "band_gap_eV": 0.0, "states_at_fermi_level_per_eV_per_atom": 0.6, "unenhanced_sommerfeld_coefficient_mJ_per_K2_per_mol_of_atoms": 1.41, "density_g_per_cm3": 7.07, "volume_Å3_per_atom": 25.84, "magnetic_order": "ferrimagnetic", "kind_of_order_is_decided_in_this_method": false, "net_moment_μB_per_formula_unit": 0.09, "formation_energy_with_spin_orbit_eV_per_atom": -0.678, "band_gap_with_spin_orbit_eV": 0.0, "states_at_fermi_level_with_spin_orbit_per_eV_per_atom": 0.6, "dimensions_of_bonding": 3, "is_polar": false, "nearest_neighbours_Å": {"Y–Au": 3.09, "Y–In": 3.28}, "neighbours": {"Y1": "8 In at 3.29 Å and 4 Y at 3.56 Å [cuboctahedron]", "Y2": "8 In at 3.28 Å and 4 Y at 3.56 Å [cuboctahedron]", "Y3": "4 Au at 3.09 Å, 4 In at 3.28 Å and 5 Y (4 at 3.56 and 1 at 3.57 Å)", "Au": "8 Y at 3.09 Å and 4 Au at 3.56 Å", "In1": "8 Y (4 at 3.28 and 4 at 3.29 Å) and 4 In at 3.56 Å [cuboctahedron]", "In2": "8 Y at 3.28 Å and 4 In at 3.56 Å"}, "shortest_distances_of_other_pairs_Å": {"Au–In": 3.89}, "lowest_mixture_of_other_formulas": [{"formula": "Y11Au4In9", "space_group": "Cmmm", "share_of_atoms": 0.6, "formation_energy_eV_per_atom": -0.759, "structure_is_from": "Alexandria"}, {"formula": "Y3In2", "space_group": "I4/mcm", "share_of_atoms": 0.25, "formation_energy_eV_per_atom": -0.592, "structure_is_by_analogy": true}, {"formula": "YIn", "space_group": "Cmcm", "share_of_atoms": 0.15, "formation_energy_eV_per_atom": -0.621, "structure_is_by_analogy": true}], "energy_above_that_mixture_meV_per_atom": 27}, "notes_on_the_results": {"notes": ["The YIn in the mixture lies 17 meV per atom below a measured form, which is in space group Pm-3m (COD 1539397).", "The relaxed crystal is itself among the listed phases, one from Alexandria.", "The magnetic order is undecided, since the lowest states are too close to rank with confidence. DFT often gives a metal weak moments that the real one lacks, so this one's may not be real."]}, "run_times": {"relaxation_and_ground_state": ["The learned potential PET-MAD, first guess at the structure, which DFT may not use (10 atoms): 12 s on 4 vCPUs (AMD EPYC).", "r²SCAN single point, 10 runs (10 atoms): from 11 s (128 k-points, light settings) to 40 s (128 k-points, spin-polarised, light settings) on 4 vCPUs (AMD EPYC), summing to 4.0 min.", "r²SCAN single point, 13 runs (spin-polarised): from 15 s (10 atoms, 392 k-points) to 42 s (20 atoms, 196 k-points) on 16 vCPUs (AMD EPYC), summing to 4.7 min.", "r²SCAN relaxation, 6 runs: from 8 s (10 atoms, 144 k-points, 4 steps) to 75 s (20 atoms, 196 k-points, spin-polarised, 5 steps) on 16 vCPUs (AMD EPYC), summing to 3.1 min.", "r²SCAN single point with band energies (10 atoms, 392 k-points, bands at 100 k-points, spin-polarised): 25 s on 16 vCPUs (AMD EPYC).", "r²SCAN single point with density of states (10 atoms, 98 k-points, 784-point k-mesh for the density of states, spin-polarised): 18 s on 16 vCPUs (AMD EPYC).", "r²SCAN+SOC single point with density of states (10 atoms, 98 k-points, 784-point k-mesh for the density of states): 45 s on 16 vCPUs (AMD EPYC).", "Together these used 2.7 vCPU-hours."]}}